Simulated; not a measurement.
{"formula": "Mg3MnH7", "space_group": "P6_3/mmc", "property": "band gap", "method": {"name": "HSE06, without phonons or spin–orbit coupling, but for the values that name the coupling", "program": "dft", "known_error": "In our tests on eight compounds of Cr, Fe, Co or Ni without moments, HSE06's gap was always wider than the measured one, by 0.5 to 2.3 eV, about as much as it lay above plain r²SCAN's."}, "notes": ["HSE06's band edges were sought on its k-mesh, at points where the ground state's bands lie at or near their edges, and where its own levels pointed to a narrower gap. So a place that symmetry doesn't fix is usually taken from those bands, and is only rough.", "Coordinates of k are in the reciprocal axes of the conventional cell."], "structure": {"cell": {"a": 4.646, "c": 10.197}, "sites": [["Mg", "2b", 0, 0, 0.25], ["Mg", "4f", "1/3", "2/3", 0.0655], ["Mn", "2a", 0, 0, 0], ["H", "2c", "1/3", "2/3", 0.25], ["H", "12k", 0.1633, 0.3266, 0.5932]], "relaxed_in": "r²SCAN", "starting_structure": "a calculated one from the Materials Project"}, "values": {"band_gap_eV": 3.46, "gap_type": "indirect", "valence_top_at": "M", "conduction_bottom_at": "near k = (0.4, 0, 0)", "least_direct_gap_eV": 3.49, "least_direct_gap_at": "M", "band_gap_with_spin_orbit_eV": 3.46}, "ground_state": {"method": "r²SCAN", "program": "dft", "energy_above_hull_meV_per_atom": 0, "band_gap_eV": 2.1, "magnetic_order": "none"}, "notes_on_the_results": {"notes": ["At their nearest, the two edges' k-points lie 0.16 Å⁻¹ apart.", "Spin–orbit coupling doesn't change the gap in r²SCAN on this structure, and so is taken not to change HSE06's."]}, "run_times": {"this_property": ["HSE06 single point with band energies (22 atoms, 75 k-points, bands at 4 k-points): 18 s on 16 vCPUs (AMD EPYC).", "r²SCAN+SOC single point with band energies (22 atoms, 75 k-points, with a search for the band edges over many further k-points): 6 s on 16 vCPUs (AMD EPYC).", "Together these used 6.4 vCPU-minutes.", "Of these, the runs added for a study of the band edges with spin–orbit coupling (methods run: r²SCAN+SOC) used 96 vCPU-seconds.", "A calculation may also rest on runs that weren't added for it."]}}